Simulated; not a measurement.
{"material": "amorphous SiO₂/largely crystalline HfO₂ with an oxide layer of 75% Pb and 25% Cs", "family": "dipole layers between amorphous silica and largely crystalline hafnia", "design": {"dopant": "Cs", "codopant": "Pb", "share": 75}, "added_cations_1e14_per_cm2": {"Cs": 1.81, "Pb": 5.44}, "method": "Learned potentials made this structure. NEP89 quenched the two films, and PET-MAD relaxed them, and then, with every mass set to 25 u, melted the middle of the stack at 5000 K, held it at 3200 K for 4.5 ps, cooled it to 1400 K in 9 ps and then to 100 K, and relaxed it. r²SCAN at 500 eV (PAW, Γ point, dipole correction) then relaxed it for up to 12 steps, towards 0.12 eV/Å. Atoms tagged 0 stayed where the potentials put them, and those tagged 2 moved as one body. The undoped stacks' and crystalline oxides' values were calculated beforehand in the DFT code, with the same PAW files. A threshold shift is the vacuum step of a blank, which is the same stack with a layer of HfO₂, less this stack's.", "check_against_measurements": "This method missed its check: for six elements, differences between mean shifts were 0.32 V off, where 0.25 was allowed and predicting no change gives 0.44. That supports a large change's direction, and not its size. The other quantities are unchecked. No measured shift was compared for Cs. No measured shift was compared for Pb.", "limits": "There is no silicon channel, gate metal or fixed charge, and the layer was put at the interface by hand. The potentials have no explicit long-range electrostatics. PET-MAD's energies favour large dipoles more than r²SCAN's do, so it probably exaggerates differences between layers. The slab's free faces can set its gap. The melt's height is fixed by an assumed volume for each oxide, which the added thickness mostly repeats.", "note": "This is one small glass. Its step scatters from glass to glass by 0.6 to 1.2 V, depending on the layer, so only the mean of many is a prediction. A state's shares are as the DFT code divides it among the atoms, and another division would give other shares.", "zero_of_the_shifts": "The blank only adds HfO₂ to HfO₂, which should shift nothing, yet its vacuum step lies 0.26 ± 0.05 V from that of the stack with no layer, for an unknown cause. So the zero of these shifts is unsure by about that much, and those from the blank were mostly more negative than the measured ones.", "threshold_shift_of_all_cells_V": {"mean": -1.32, "standard_error": 0.08, "cells": 127, "mean_from_the_stack_with_no_layer": -1.052}, "r2SCAN": {"vacuum_step_hafnia_less_silica_eV": 0.458, "slab_gap_eV": 2.797, "highest_filled_state_shares": {"O": 0.78, "Si": 0.0, "Hf": 0.04, "Cs": 0.0, "Pb": 0.18}, "lowest_empty_state_shares": {"O": 0.37, "Si": 0.02, "Hf": 0.03, "Cs": 0.05, "Pb": 0.53}, "threshold_shift_V": -2.118, "largest_force_left_eV_per_angstrom": 0.236, "dopants": {"Cs": {"effective_coordination_number": 4.63, "oxygen_bond_angstrom": 3.254, "share_of_its_oxygens_on_Si": 0.64, "share_of_its_oxygens_on_Hf": 0.36}, "Pb": {"effective_coordination_number": 3.52, "oxygen_bond_angstrom": 2.326, "share_of_its_oxygens_on_Si": 0.11, "share_of_its_oxygens_on_Hf": 0.89}}, "Si_O_Si_bridges": 47, "oxygens_on_one_Si": 2, "O_O_bonds": 0}, "structure_from_the_learned_potentials": {"cell_angstrom": [10.5, 10.5, 30.0], "elements": "O O O O O O Si O O O O Si O Si O O O O O O Si Si O O O Si O O Si Si O O Si O O O Si Si O O O Si O Si O Si O O O O O Si Si Si O O Si Si O Si O Si O Si O O O Si O O O Si O Hf Hf O O Hf O Hf Hf O O Hf O O Hf O O O O O Hf Hf Hf O O O O O O Hf O Hf O O O Hf O Hf O Hf Hf Hf O O Hf O O O O O O Hf O O O O O O O O Hf O O O Hf Hf O O Hf Hf O O O O Cs O Pb O O Cs Pb Pb Pb Pb O Pb O", "tags": "011100101001001010101011100101000010110010110100011001110010010011011101122211221122222221111111222122221222111221111121211112221121122121222111111111111111111", "positions_angstrom": [[5.513, 0.102, 5.571], [9.612, 0.707, 9.89], [0.132, 6.474, 12.099], [6.452, 6.927, 10.171], [1.048, 9.253, 6.335], [4.401, 6.578, 8.46], [4.305, 3.469, 9.689], [0.268, 1.223, 5.53], [5.173, 0.364, 12.25], [9.171, 1.807, 7.516], [7.974, 6.078, 5.402], [3.839, 0.904, 11.463], [6.774, 4.021, 6.38], [9.333, 6.546, 8.144], [8.032, 0.419, 12.03], [2.059, 8.61, 8.649], [9.549, 8.89, 11.292], [5.366, 3.629, 8.462], [9.377, 6.673, 9.765], [2.837, 3.448, 9.022], [5.251, 7.593, 9.325], [8.251, 4.642, 6.181], [4.569, 4.69, 10.722], [8.125, 6.708, 12.084], [2.283, 2.886, 17.36], [6.03, 10.327, 8.586], [4.247, 4.987, 6.418], [6.486, 0.107, 10.079], [10.263, 1.562, 8.669], [2.739, 8.82, 10.103], [8.074, 7.434, 7.589], [4.642, 2.486, 6.163], [9.298, 1.867, 5.896], [9.106, 3.44, 5.459], [0.183, 0.7, 12.251], [2.879, 0.58, 6.07], [6.568, 10.29, 11.661], [1.624, 6.344, 11.444], [4.71, 0.629, 8.045], [7.489, 8.835, 5.475], [2.777, 1.231, 12.62], [4.408, 0.924, 6.455], [1.82, 7.917, 11.063], [1.276, 1.895, 12.616], [7.22, 0.104, 7.532], [4.352, 5.143, 12.302], [5.75, 8.758, 8.348], [9.016, 5.047, 7.57], [2.831, 7.26, 6.514], [1.417, 2.952, 11.358], [2.984, 10.374, 10.502], [1.318, 0.357, 6.451], [1.547, 7.996, 7.241], [1.483, 3.698, 9.926], [2.847, 5.846, 12.367], [1.439, 5.307, 10.187], [7.268, 7.373, 6.156], [4.265, 6.544, 6.838], [6.559, 8.742, 12.104], [5.257, 3.793, 6.849], [1.049, 0.831, 7.988], [6.601, 7.174, 11.774], [5.643, 7.14, 6.195], [7.098, 10.354, 5.92], [4.435, 2.098, 10.553], [4.223, 8.223, 10.389], [0.276, 7.023, 7.524], [9.506, 0.03, 11.378], [5.501, 6.323, 12.564], [0.198, 3.069, 9.153], [8.124, 0.929, 5.258], [9.454, 7.255, 11.293], [2.159, 2.049, 20.9], [0.451, 1.911, 24.311], [0.452, 7.166, 24.309], [5.704, 3.064, 24.733], [2.3, 10.35, 17.123], [5.665, 3.46, 19.379], [9.205, 8.316, 24.734], [9.202, 9.751, 23.205], [0.416, 0.957, 20.645], [9.158, 9.986, 21.101], [2.196, 8.314, 24.735], [7.451, 7.167, 24.314], [7.451, 0.662, 22.725], [3.951, 0.662, 22.722], [2.202, 4.5, 23.212], [5.702, 8.315, 24.742], [9.202, 5.873, 24.683], [5.703, 4.763, 21.097], [0.41, 2.406, 19.137], [2.351, 7.34, 20.417], [3.836, 1.316, 17.377], [2.128, 9.072, 18.942], [7.381, 0.791, 20.603], [0.768, 5.022, 18.948], [7.455, 3.388, 22.918], [3.952, 5.913, 22.727], [0.455, 5.904, 22.73], [5.705, 10.055, 21.112], [0.453, 3.379, 22.92], [3.951, 7.164, 24.314], [5.699, 0.624, 24.679], [2.2, 9.749, 23.204], [7.402, 2.192, 19.02], [0.452, 8.628, 22.911], [2.204, 5.871, 24.684], [5.703, 4.504, 23.208], [3.549, 1.544, 15.349], [3.978, 0.809, 20.702], [5.631, 7.202, 20.343], [5.701, 9.752, 23.21], [9.205, 4.502, 23.211], [7.473, 6.192, 20.486], [3.927, 10.188, 19.025], [9.284, 4.805, 20.901], [2.196, 3.492, 19.42], [2.172, 10.009, 20.989], [2.2, 3.061, 24.741], [9.116, 1.99, 20.816], [3.952, 3.387, 22.923], [7.626, 10.065, 18.926], [2.165, 4.81, 21.105], [3.981, 6.119, 20.635], [3.95, 4.798, 19.114], [9.2, 0.621, 24.678], [3.952, 8.635, 22.925], [0.451, 0.655, 22.726], [9.202, 3.342, 17.275], [5.714, 2.052, 20.845], [7.45, 5.914, 22.73], [0.307, 10.172, 19.049], [9.204, 8.757, 19.454], [9.202, 3.063, 24.738], [5.7, 5.873, 24.682], [0.349, 7.66, 18.806], [7.452, 1.918, 24.307], [0.547, 6.25, 20.566], [7.451, 8.636, 22.923], [2.2, 0.619, 24.676], [3.951, 1.914, 24.308], [9.068, 3.435, 19.283], [2.913, 7.68, 17.717], [7.335, 4.726, 19.085], [4.553, 3.976, 13.317], [9.281, 7.328, 20.903], [7.819, 3.683, 10.57], [5.48, 2.769, 17.33], [7.186, 1.41, 16.873], [5.248, 10.456, 16.644], [7.855, 7.372, 18.817], [7.338, 5.389, 16.263], [0.35, 1.784, 16.816], [2.902, 3.577, 14.978], [1.289, 6.358, 17.16], [3.54, 9.801, 15.265], [0.984, 2.603, 13.985], [5.767, 8.632, 18.41], [3.897, 2.26, 19.219]]}, "structure_after_r2SCAN": {"cell_angstrom": [10.5, 10.5, 30.0], "elements": "O O O O O O Si O O O O Si O Si O O O O O O Si Si O O O Si O O Si Si O O Si O O O Si Si O O O Si O Si O Si O O O O O Si Si Si O O Si Si O Si O Si O Si O O O Si O O O Si O Hf Hf O O Hf O Hf Hf O O Hf O O Hf O O O O O Hf Hf Hf O O O O O O Hf O Hf O O O Hf O Hf O Hf Hf Hf O O Hf O O O O O O Hf O O O O O O O O Hf O O O Hf Hf O O Hf Hf O O O O Cs O Pb O O Cs Pb Pb Pb Pb O Pb O", "tags": "011100101001001010101011100101000010110010110100011001110010010011011101122211221122222221111111222122221222111221111121211112221121122121222111111111111111111", "positions_angstrom": [[5.513, 0.102, 5.571], [9.63, 0.665, 9.872], [0.126, 6.462, 12.11], [6.44, 6.939, 10.169], [1.048, 9.253, 6.335], [4.401, 6.578, 8.46], [4.316, 3.452, 9.702], [0.268, 1.223, 5.53], [5.165, 0.386, 12.273], [9.171, 1.807, 7.516], [7.974, 6.078, 5.402], [3.796, 0.915, 11.515], [6.774, 4.021, 6.38], [9.333, 6.546, 8.144], [8.006, 0.391, 12.041], [2.059, 8.61, 8.649], [9.548, 8.885, 11.322], [5.366, 3.629, 8.462], [9.397, 6.726, 9.753], [2.837, 3.448, 9.022], [5.244, 7.6, 9.331], [8.251, 4.642, 6.181], [4.526, 4.637, 10.786], [8.121, 6.715, 12.093], [1.602, 2.998, 17.575], [6.03, 10.327, 8.586], [4.247, 4.987, 6.418], [6.465, 0.07, 10.084], [10.263, 1.562, 8.669], [2.722, 8.821, 10.119], [8.074, 7.434, 7.589], [4.642, 2.486, 6.163], [9.298, 1.867, 5.896], [9.106, 3.44, 5.459], [0.145, 0.716, 12.255], [2.879, 0.58, 6.07], [6.53, 10.262, 11.667], [1.617, 6.32, 11.451], [4.71, 0.629, 8.045], [7.489, 8.835, 5.475], [2.743, 1.289, 12.674], [4.408, 0.924, 6.455], [1.819, 7.886, 11.062], [1.231, 1.927, 12.588], [7.22, 0.104, 7.532], [4.33, 5.105, 12.362], [5.75, 8.758, 8.348], [9.016, 5.047, 7.57], [2.831, 7.26, 6.514], [1.43, 2.928, 11.307], [2.933, 10.36, 10.577], [1.318, 0.357, 6.451], [1.547, 7.996, 7.241], [1.475, 3.695, 9.898], [2.827, 5.823, 12.398], [1.436, 5.301, 10.184], [7.268, 7.373, 6.156], [4.265, 6.544, 6.838], [6.513, 8.722, 12.12], [5.257, 3.793, 6.849], [1.049, 0.831, 7.988], [6.589, 7.148, 11.772], [5.643, 7.14, 6.195], [7.098, 10.354, 5.92], [4.398, 2.068, 10.549], [4.217, 8.244, 10.377], [0.276, 7.023, 7.524], [9.491, 0.023, 11.368], [5.502, 6.283, 12.568], [0.213, 3.065, 9.111], [8.124, 0.929, 5.258], [9.449, 7.244, 11.296], [1.421, 1.956, 21.147], [-0.29, 1.81, 24.614], [-0.289, 7.065, 24.612], [4.963, 2.964, 25.035], [1.464, 10.478, 17.575], [4.927, 3.335, 19.719], [8.464, 8.215, 25.036], [8.461, 9.65, 23.508], [-0.316, 0.848, 20.94], [8.411, 9.907, 21.413], [1.455, 8.213, 25.038], [6.71, 7.067, 24.617], [6.71, 0.561, 23.027], [3.21, 0.561, 23.025], [1.461, 4.399, 23.515], [4.961, 8.214, 25.044], [8.461, 5.773, 24.985], [4.957, 4.632, 21.396], [-0.302, 2.236, 19.316], [1.668, 7.221, 20.543], [3.236, 1.262, 17.538], [1.344, 8.969, 19.271], [6.648, 0.682, 20.928], [-0.06, 4.851, 19.236], [6.714, 3.287, 23.22], [3.21, 5.812, 23.03], [-0.286, 5.804, 23.032], [4.98, 9.942, 21.384], [-0.288, 3.278, 23.223], [3.21, 7.063, 24.616], [4.958, 0.523, 24.982], [1.459, 9.648, 23.507], [6.662, 2.073, 19.353], [-0.29, 8.528, 23.214], [1.463, 5.771, 24.986], [4.962, 4.404, 23.511], [2.722, 1.446, 15.622], [3.226, 0.68, 20.982], [4.901, 7.077, 20.682], [4.96, 9.652, 23.513], [8.464, 4.402, 23.514], [6.729, 6.073, 20.813], [3.165, 9.967, 19.374], [8.574, 4.705, 21.183], [1.481, 3.388, 19.667], [1.402, 9.907, 21.302], [1.458, 2.96, 25.043], [8.417, 1.922, 21.084], [3.211, 3.286, 23.226], [6.896, 9.944, 19.262], [1.419, 4.719, 21.371], [3.253, 5.995, 20.95], [3.237, 4.681, 19.408], [8.459, 0.52, 24.98], [3.211, 8.535, 23.227], [-0.29, 0.554, 23.029], [8.281, 3.162, 17.52], [4.954, 1.938, 21.164], [6.709, 5.813, 23.032], [-0.455, 9.999, 19.389], [8.446, 8.625, 19.803], [8.461, 2.962, 25.04], [4.959, 5.772, 24.985], [-0.442, 7.48, 19.126], [6.711, 1.817, 24.61], [-0.228, 6.102, 20.869], [6.71, 8.535, 23.226], [1.459, 0.518, 24.979], [3.21, 1.813, 24.611], [8.372, 3.331, 19.563], [1.916, 7.78, 17.682], [6.607, 4.59, 19.424], [4.546, 4.004, 13.455], [8.535, 7.228, 21.265], [7.586, 3.285, 13.33], [4.823, 2.683, 17.567], [6.692, 1.471, 17.204], [4.342, 10.208, 16.914], [7.133, 7.221, 19.14], [6.232, 5.472, 16.753], [-0.122, 1.683, 17.039], [2.499, 3.523, 15.163], [0.351, 6.235, 17.434], [2.527, 9.361, 15.882], [0.778, 2.749, 13.86], [5.045, 8.597, 18.804], [3.175, 2.108, 19.454]]}, "run_times": ["melt and quench of 2 cells with the learned potential PET-MAD, 64 runs (159 atoms): 3,173 to 6,071 s each on 4 vCPUs (AMD EPYC).", "r²SCAN relaxation, 127 runs (159 atoms): 117 to 1,198 s each on 16 vCPUs (AMD EPYC, Intel Xeon).", "HSE06 single point, 4 runs (159 atoms): 474 to 796 s each on 16 vCPUs (AMD EPYC, Intel Xeon)."]}